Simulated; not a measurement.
{"formula": "Ra4SeS3", "space_group": "Cmmm", "property": "spin–orbit splittings at the band edges", "method": {"name": "r²SCAN with spin–orbit coupling", "program": "dft", "known_error": "In our tests on 11 semiconductors with no atom heavier than tellurium, r²SCAN's split-off energies were typically 5% under the measured ones (in Carrier and Wei, arXiv:cond-mat/0403409), while its gaps are usually too narrow, and its spin splittings have had only one test against measurement (Sakano et al., arXiv:1205.3005)."}, "notes": ["The bands, and so the gap, were made self-consistent with spin–orbit coupling, with no atom moved.", "The crystal has an inversion, which with time reversal keeps every level twofold, so no band's spins are split.", "Coordinates of k are in the reciprocal axes of the conventional cell.", "The remaining notes are on the crystal's structure and ground state.", "Nearly all the compounds of Ra from which the hull is built are copies of like elements' compounds, so a missing competing phase is likelier than usual.", "The gap in r²SCAN+rVV10 is typically 20 to 30% too narrow, by our tests.", "With spin–orbit coupling a gap in r²SCAN+rVV10 is usually too narrow, so it needn't be nearer the real one than the gap without."], "values": {"r²SCAN_gap_without_the_coupling_eV": 2.68, "r²SCAN_gap_with_the_coupling_eV": 2.5, "valence_top_at": "zone-boundary point k = (0, 1, 0.5)", "conduction_bottom_at": "Γ", "valence_spin_splitting_meV": 0, "valence_spin_splitting_coefficient_α_eV_Å": 0, "conduction_spin_splitting_meV": 0, "conduction_spin_splitting_coefficient_α_eV_Å": 0}, "structure": {"cell": {"a": 9.392, "b": 13.282, "c": 4.695}, "sites": [["Ra", "4g", 0.2445, 0, 0], ["Ra", "4j", 0, 0.2473, 0.5], ["Se", "2c", 0.5, 0, 0.5], ["S", "2d", 0, 0, 0.5], ["S", "4e", 0.25, 0.25, 0]], "relaxed_in": "r²SCAN+rVV10", "starting_structure": "a guess, made by putting other elements into another crystal's structure, with its cell estimated from like compounds, by learned potentials and a fit to DFT's volumes"}, "ground_state": {"method": "r²SCAN+rVV10", "program": "dft", "energy_above_hull_meV_per_atom": 5, "magnetic_order": "none"}, "notes_on_the_results": {"notes": ["Without the coupling, neither edge is a threefold level that lies clear of the other bands, so no split-off energy is given."]}, "run_times": {"this_property": ["r²SCAN single point, 2 runs (8 atoms): 12 s (32 k-points) and 20 s (120 k-points) on 4 vCPUs (Intel Xeon).", "r²SCAN single point with band energies, 2 runs (8 atoms, 32 k-points): 19 s (bands at 24 k-points) and 30 s (bands at 79 k-points) on 4 vCPUs (Intel Xeon).", "r²SCAN+SOC single point with band energies (8 atoms, 32 k-points, with a search for the band edges over many further k-points): 5.1 min on 16 vCPUs (Intel Xeon).", "Together these used 87 vCPU-minutes."]}}